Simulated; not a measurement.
{"formula": "RbK2Pb2F7", "space_group": "C2/m", "property": "Bader charges", "method": {"name": "r²SCAN, with Bader's analysis of the density", "program": "our DFT code", "known_error": "In our tests on over 100 crystals, our DFT code's and VASP's mean charges of an element differed by 0.01 e in the median, and by about 0.3 e at most, in perchlorates, where our DFT code's match a calculation with all the electrons."}, "notes": ["A Bader charge is not an oxidation state: in a salt it's usually smaller, and in an alloy it also counts how the atoms share the space.", "Our own script averages the atoms' charges, and gives any maximum of the density on a bond between two like atoms of a non-metal or metalloid to those atoms.", "The values leave out spin–orbit coupling.", "The remaining notes are on the crystal's structure and ground state.", "Without spin–orbit coupling, the gap in r²SCAN of a halide of Tl or Pb is typically about 10% too narrow.", "With spin–orbit coupling a gap in r²SCAN is usually too narrow, so it needn't be nearer the real one than the gap without."], "values": {"mean_charges_e": {"Rb": 0.91, "K": 0.9, "Pb": 1.55, "F": -0.83}, "mean_basin_volumes_Å3": {"Rb": 28.0, "K": 21.6, "Pb": 22.0, "F": 18.2}}, "structure": {"cell": {"a": 5.799, "b": 7.34, "c": 12.19, "beta": 103.31}, "sites": [["Rb", "2a", 0, 0, 0], ["K", "4i", 0.1766, 0, 0.3805], ["Pb", "4i", 0.4101, 0, 0.7932], ["F", "2b", 0, 0.5, 0], ["F", "4i", 0.2793, 0, 0.5943], ["F", "8j", 0.0911, 0.1843, 0.7947]], "relaxed_in": "r²SCAN", "starting_structure": "a calculated one from the Alexandria database"}, "ground_state": {"method": "r²SCAN", "program": "our DFT code", "energy_above_hull_meV_per_atom": 67, "magnetic_order": "none"}, "notes_on_the_results": {"notes": ["The basins leave out 4% of the cell, where the density is under 0.001 electrons per bohr³."]}, "run_times": {"this_property": ["Our DFT code, r²SCAN single point with Bader charges (12 atoms, 147 k-points): 34 s on 4 vCPUs (Intel Xeon)."]}}